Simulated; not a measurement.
{"formula": "CePtSn", "space_group": "P-62m", "property": "a calculation that gave no result", "of": {"calculation": "magnetocrystalline anisotropy", "settings": {"functional": "r2SCAN", "self-consistent": false}}, "method": {"name": "magnetocrystalline anisotropy, for the crystal as relaxed in r²SCAN", "program": "dft"}, "notes": ["The remaining notes are on the crystal's structure and ground state.", "r²SCAN leaves the 4f electron of trivalent Ce at the Fermi level, which can make an insulator a metal. A partly filled 4f shell has several states in r²SCAN, and a calculation can end in one that is up to 0.1 eV per atom above the lowest.", "r²SCAN can give a metal moments that are too large, or that the real one lacks, and can choose the wrong order."], "caution": "The crystal's structure or ground state is in some doubt; see the notes after the results.", "structure": {"cell": {"a": 7.61, "c": 4.169}, "sites": [["Ce", "3f", 0.4138, 0, 0], ["Pt", "1a", 0, 0, 0], ["Pt", "2d", "1/3", "2/3", 0.5], ["Sn", "3g", 0.7496, 0, 0.5]], "relaxed_in": "r²SCAN", "starting_structure": "a calculated one from the Materials Project"}, "ground_state": {"method": "r²SCAN", "program": "dft", "energy_above_hull_meV_per_atom": 0, "magnetic_order": "ferromagnetic", "kind_of_order_is_decided_in_this_method": false}, "notes_on_the_results": {"notes": ["The anisotropy is not settled, since the spins' response to spin–orbit coupling could not be solved.", "The remaining notes are on the crystal's structure and ground state.", "The magnetic order is undecided, since the lowest states are too close to rank with confidence.", "Spin–orbit coupling takes the ground state's density of states at the Fermi level from 0.32 to 0.39 per eV per atom."]}, "run_times": {"this_calculation": ["r²SCAN single point with force-theorem magnetic anisotropy, stopped by an error (9 atoms, 225 k-points, spin-polarised): 59 s on 16 vCPUs (AMD EPYC)."]}}